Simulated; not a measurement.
{"formula": "Nb2P", "space_group": "Pnma", "property": "relaxed structure and formation energy", "method": {"name": "r²SCAN", "program": "dft", "known_error": "On compounds other than oxides and halides in our tests, it missed measured formation enthalpies by 0.06 eV per atom and volumes by 1.6% on average. Its competing phases and elements may have used any of our builds. Put on one zero, their energies agreed within 0.13 meV per atom in nine of ten, but about one magnetic run in fifty ended in another state."}, "notes": ["A learned potential took the relaxation's first steps, and DFT finished it. No distortion of lower symmetry was looked for, except any that an order of spins or orbitals brings, so the crystal may be unstable against one.", "The hull is built from a list of measured and predicted phases of these elements, in the same method. Most of those were relaxed by a learned potential and then loosely by DFT, which in a few left the potential's cell as it was.", "In our tests the cohesive energies of 22 transition metals missed by 0.4 eV per atom on average, and a compound carries its elements' errors in proportion.", "The states at the Fermi level are averaged over about 0.1 eV.", "A label such as Nb1 counts that element's sites, in the structure's order.", "The formation energy is relative to bcc Nb and black P (measured enthalpies usually start from red P or else from white P, which lies higher)."], "values": {"formation_energy_eV_per_atom": -0.875, "energy_above_hull_meV_per_atom": 56, "cohesive_energy_eV_per_atom": 6.29, "band_gap_eV": 0.0, "states_at_fermi_level_per_eV_per_atom": 0.52, "unenhanced_sommerfeld_coefficient_mJ_per_K2_per_mol_of_atoms": 1.21, "density_g_per_cm3": 7.57, "volume_Å3_per_atom": 15.85, "magnetic_order": "none", "dimensions_of_bonding": 3, "is_polar": false, "nearest_neighbours_Å": {"Nb–P": 2.5}, "neighbours": {"Nb1": "5 P (2 at 2.61, 2 at 2.67 and 1 at 3.06 Å) and 10 Nb at 2.92 to 3.46 Å", "Nb2": "4 P (2 at 2.50, 1 at 2.54 and 1 at 2.67 Å) and 10 Nb at 2.79 to 3.46 Å", "P": "9 Nb (8 at 2.50 to 2.67 and 1 at 3.06 Å)"}, "lowest_mixture_of_other_formulas": [{"formula": "Nb7P4", "space_group": "C2/m", "share_of_atoms": 0.733, "formation_energy_eV_per_atom": -0.972, "structure_is_from": "the Materials Project"}, {"formula": "Nb3P", "space_group": "P4_2/n", "share_of_atoms": 0.267, "formation_energy_eV_per_atom": -0.727, "structure_is_from": "the Materials Project"}], "energy_above_that_mixture_meV_per_atom": 33}, "measured": ["Measured on Nb2P (Pmma): volume 15.89 Å³/atom (diffraction)."], "structure": {"cell": {"a": 6.671, "b": 3.457, "c": 8.247}, "sites": [["Nb", "4c", 0.0288, 0.25, 0.1704], ["Nb", "4c", 0.1479, 0.25, 0.5579], ["P", "4c", 0.2635, 0.25, 0.8515]], "relaxed_in": "r²SCAN", "before_relaxation": {"source": "a calculated one from the Alexandria database", "space_group": "Pnma", "cell": {"a": 6.714, "b": 3.466, "c": 8.297}, "sites": [["Nb", "4c", 0.0263, 0.25, 0.1711], ["Nb", "4c", 0.1491, 0.25, 0.5582], ["P", "4c", 0.2663, 0.25, 0.8505]]}}, "notes_on_the_results": {"notes": ["Through its 5 P, Nb1 shares edges with 12 Nb, and corners with 16 Nb (Nb–P–Nb 105 to 141°). Through its 4 P, Nb2 shares edges with 8 Nb, and corners with 16 Nb (Nb–P–Nb 88 to 137°).", "The crystal lies 56 meV per atom above another structure of this formula, one from the Materials Project in space group Pmma. That structure has a formation energy of −0.931 eV per atom and 16.0 Å³ per atom, and is listed with 54 atoms in its primitive cell. On its own mesh of k-points, that structure's gap is zero in r²SCAN. The Materials Project or the COD lists a sample in that space group.", "The relaxed crystal is itself among the listed phases, one built by analogy with a form of V₂P.", "No lower state came from starting with parallel or opposed spins."]}, "run_times": {"relaxation_and_ground_state": ["The learned potential PET-MAD, first guess at the structure, which DFT may not use (12 atoms): 7 s on 4 vCPUs (Intel Xeon).", "r²SCAN single point, 9 runs (12 atoms): from 14 s (168 k-points, light settings) to 41 s (168 k-points, spin-polarised, light settings) on 4 vCPUs (Intel Xeon), summing to 3.4 min.", "r²SCAN single point, 3 runs (spin-polarised, light settings): from 8 s (12 atoms, 168 k-points) to 10 s (24 atoms, 96 k-points) on 16 vCPUs, summing to 28 s.", "r²SCAN relaxation, 2 runs (12 atoms): 5 s (192 k-points, 5 steps) and 15 s (420 k-points, 6 steps) on 16 vCPUs.", "r²SCAN single point with band energies (12 atoms, 240 k-points, bands at 226 k-points): 6 s on 16 vCPUs (AMD EPYC).", "Together these used 28 vCPU-minutes."]}}